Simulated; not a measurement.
{"formula": "La4CoBi", "space_group": "C2/m", "property": "plasma frequency and Fermi velocity", "method": {"name": "r²SCAN", "program": "The DFT code and BoltzTraP2 26.3.1", "known_error": "In our tests on 28 metals, its plasma frequencies missed the measured ones by 13% in the median and were mostly too high, most of all in the magnets Fe and FeSn, at 1.7 and 2.6 times the measured."}, "notes": ["BoltzTraP2 interpolated the bands from 1132 irreducible k-points. The sums over the Fermi surface are at 300 K, without spin–orbit coupling. The plasma frequency is Drude's, unscreened. All electrons are taken to have one mean free path λ, which isn't calculated. Correlations that make electrons heavier are left out.", "The remaining notes are on the crystal's structure and ground state.", "r²SCAN puts the magnetic metals Cr, Fe and Co too low in energy beside many of their compounds, so one that has been made can seem unstable, most of all where that element is among its competing phases."], "structure": {"cell": {"a": 17.087, "b": 7.124, "c": 6.379, "beta": 107.26}, "sites": [["La", "4g", 0, 0.2478, 0], ["La", "4i", 0.2992, 0, 0.8154], ["La", "8j", 0.1143, 0.2491, 0.5931], ["Co", "4i", 0.4655, 0, 0.656], ["Bi", "4i", 0.1941, 0, 0.2099]], "relaxed_in": "r²SCAN", "starting_structure": "a calculated one from the Alexandria database"}, "values": {"plasma_frequency_eV": 2.17, "rms_fermi_velocity_1e5_m_per_s": 2.46, "resistivity_times_mean_free_path_1e-16_ohm_m2": 27.8, "lowest_plasma_frequency_eV": 1.48, "highest_plasma_frequency_eV": 2.46, "resistivity_times_mean_free_path_along_best_axis_1e-16_ohm_m2": 22.0, "resistivity_times_mean_free_path_along_worst_axis_1e-16_ohm_m2": 53.9}, "ground_state": {"method": "r²SCAN", "program": "dft", "energy_above_hull_meV_per_atom": 88, "magnetic_order": "none"}, "notes_on_the_results": {"notes": ["The plasma frequency is 2.46 eV at 31° from the normal to the ab plane, 2.42 along b and 1.48 at 13° from [10−1], with a root mean square of 2.17. On their own k-mesh, these sums have 0.92 states per eV and atom at the Fermi level.", "The resistivity times λ is 22.0 × 10⁻¹⁶ Ω m² along b, 22.9 at 31° from the normal to the ab plane and 53.9 at 13° from [10−1], with a harmonic mean of 27.8."]}, "run_times": {"this_property": ["r²SCAN single point with band energies, 7 runs (12 atoms, 120 k-points): from 22 s (bands at 164 k-points) to 81 s (bands at 1,132 k-points) on 16 vCPUs (AMD EPYC), summing to 4.8 min.", "BoltzTraP2, band interpolation and Boltzmann transport, 4 runs (12 atoms, 9 bands): from 4 s (66 irreducible k-points) to 8 s (1,132 irreducible k-points) on 4 vCPUs (AMD EPYC), summing to 21 s.", "Together these used 77 vCPU-minutes."]}}